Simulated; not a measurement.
{"formula": "EuCrF6", "space_group": "Fm-3m", "property": "refractive index and optical absorption", "method": {"name": "r²SCAN+U by independent particles, moved to HSE06's gap, without excitons, local fields, phonons or spin–orbit coupling", "program": "dft", "known_error": "We have no test on magnets, and in our tests on 54 other crystals with direct gaps over 1.2 eV, it missed the refractive index measured below the gap by 3% on average."}, "notes": ["Spin–orbit coupling, which is left out, splits a partly filled f shell, and may change the gap and this spectrum markedly.", "HSE06 can hold up moments and open a false gap in a compound that is really a metal, as many with one d electron or a mixed valence are.", "The onsets share the error of HSE06's gap. In our tests on 44 magnetic insulators of 3d metals, HSE06 missed the measured gap, mostly an edge of absorption, by 0.7 eV on average, and was usually too wide.", "Coordinates of k are in the reciprocal axes of the conventional cell.", "The remaining notes are on the crystal's structure and ground state.", "r²SCAN puts Eu's filled 4f levels too high, which narrows the gap of a compound of divalent Eu or closes it, and its volume can be 5% too small. It also binds trivalent Eu too weakly, by about 0.6 eV for each Eu atom beyond its usual error, in our test against measurement.", "Beside the open 4f shell of trivalent Ce, Eu or Yb, the gap in r²SCAN+U usually opens at the 4f levels, and was 4 to 8 times too narrow in our tests on five oxides.", "r²SCAN+U can choose the wrong magnetic order, or give one to a crystal that really has none."], "caution": "Some of these results are doubtful; see the notes after them.", "values": {"refractive_index_at_long_wavelengths": 1.51, "electronic_permittivity": 2.29, "refractive_index_at_589_nm": 1.59, "abbe_number": 5.7, "onset_of_direct_absorption_at_1_per_μm_eV": 3.14, "onset_above_band_gap_eV": 0.04, "onset_of_direct_absorption_at_10_per_μm_eV": 3.14, "direct_absorption_at_589_nm_per_μm": 0, "efficiency_of_an_ideal_solar_cell_0.5_μm_thick_by_direct_absorption_percent": 2.4}, "structure": {"cell": {"a": 8.274}, "sites": [["Eu", "4a", 0, 0, 0], ["Cr", "4b", 0.5, 0.5, 0.5], ["F", "24e", 0.27, 0, 0]], "relaxed_in": "r²SCAN+U (U = 1 eV on Cr)", "starting_structure": "a calculated one, made by putting other elements into a structure from the Materials Project or the Crystallography Open Database and relaxing it with the learned potential PET-OMat"}, "ground_state": {"method": "r²SCAN+U", "program": "dft", "energy_above_hull_meV_per_atom": 59, "magnetic_order": "ferromagnetic", "kind_of_order_is_decided_in_this_method": false}, "notes_on_the_results": {"notes": ["Every transition is moved up by 2.80 eV, which makes the least direct gap 3.14 eV, as in HSE06. The band gap in HSE06 is 3.09 eV, and without phonons nothing is absorbed between the two.", "The transition across r²SCAN+U's least direct gap, at a point near k = (0.92, 0.47, 0.1), is weak: its Kane energy 2|p|²/m is 0.01 eV, as a mean over polarisations. No transition at that point up to 3.0 eV higher has a mean Kane energy of 1 eV. But absorption is strong just above that gap, so the transition across the least direct gap doesn't describe the edge.", "Up to 10 eV, the mean ε₂, smoothed by 0.1 eV, has 5 peaks, of which the lowest in energy and the most prominent are 4.0 at 3.2 eV, 0.51 at 7.6 eV, 0.40 at 8.3 eV and 1.8 at 9.9 eV.", "Sunlight (AM1.5G) offers 1.4 mA/cm² above the band gap of 3.09 eV, of which a film 500 nm thick on a mirror, with no reflection at its front, absorbs 0.9. With only the radiative loss of a perfect absorber with that gap, a film's efficiency would be 2.4%. That is as uncertain as the absorption near the edge.", "The shift exceeds the gap that it corrects, so the strength of the absorption near the edge is uncertain. Where that absorption is strong, the index is uncertain too, even at long wavelengths. In a magnet one shift for all transitions is crude, and those within an ion's own shell, which colour many such crystals, are missing. Its magnetic order, with its orbitals, has less symmetry than the given structure, and so adds to any difference between polarisations. Domains, or warmth, would average that part out. r²SCAN+U misplaces the f levels of Eu, so the transitions from or to them are unreliable.", "The order of its spins splits polarisations that the given structure makes alike, so the spread of the onsets is unsure, and the birefringence may owe something to that order.", "The remaining notes are on the crystal's structure and ground state.", "Another structure of this formula, one built by analogy in space group R-3, lies 10 meV per atom below the crystal.", "Its Eu has a moment of about 6 μB, which marks it as trivalent, or nearly so. The real trivalent ion has no moment in its ground state, since its orbital moment, which is left out here, cancels its spin. r²SCAN+U also puts its one empty majority-spin 4f level at or just above the Fermi level, which closes any real gap or makes it far too narrow.", "The magnetic order is undecided, since the lowest states are too close to rank with confidence.", "A distortion to a lower symmetry strains the crystal by up to 0.9%, which is averaged out in the structure that is given."]}, "run_times": {"this_property": ["HSE06 single point with band energies (8 atoms, 4×4×4 k-mesh, bands at 1 k-point, spin-polarised): 26 s on 16 vCPUs (Intel Xeon).", "r²SCAN+U single point with independent-particle optics (8 atoms, 7×7×7 k-mesh, 87 bands, k·p interpolation between the k-points, spin-polarised): 88 s on 4 vCPUs (Intel Xeon).", "r²SCAN+U single point with independent-particle optics (8 atoms, 7×7×7 k-mesh, 1 k-point for the optics, 28 empty bands, spin-polarised): 1.8 min on 4 vCPUs (Intel Xeon).", "Together these used 20 vCPU-minutes."]}}